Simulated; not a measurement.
{"formula": "Ca13Y6F43", "space_group": "R3", "property": "band gap", "method": {"name": "HSE06, without phonons or spin–orbit coupling", "program": "dft", "known_error": "We have no test on such magnets, and in our tests on 44 magnetic insulators of 3d metals HSE06 missed the measured gap by 0.7 eV on average."}, "notes": ["The least direct gap is taken within one spin.", "HSE06's band edges were sought on its k-mesh, at points where the ground state's bands lie at or near their edges, and where its own levels pointed to a narrower gap. So a place that symmetry doesn't fix is usually taken from those bands, and is only rough.", "Coordinates of k are in the reciprocal axes of the conventional cell.", "The remaining notes are on the crystal's structure and ground state.", "r²SCAN can choose the wrong magnetic order, or give one to a crystal that really has none."], "caution": "The crystal's structure or ground state is in some doubt; see the notes after the results.", "structure": {"cell": {"a": 16.846, "c": 9.632}, "sites": [["Ca", "3a", 0, 0, 0], ["Ca", "9b", 0.0316, 0.7593, 0.3083], ["Ca", "9b", 0.0685, 0.5063, 0.6332], ["Ca", "9b", 0.093, 0.3931, 0.2991], ["Ca", "9b", 0.1728, 0.7688, 0.6323], ["Y", "9b", 0.0163, 0.8725, 0.6458], ["Y", "9b", 0.1431, 0.0161, 0.2882], ["F", "3a", 0, 0, 0.3826], ["F", "9b", 0.013, 0.9067, 0.1893], ["F", "9b", 0.0173, 0.8825, 0.8842], ["F", "9b", 0.0293, 0.7466, 0.5611], ["F", "9b", 0.0377, 0.7573, 0.0515], ["F", "9b", 0.0633, 0.5137, 0.3888], ["F", "9b", 0.0648, 0.5012, 0.8776], ["F", "9b", 0.085, 0.3814, 0.5439], ["F", "9b", 0.0853, 0.3869, 0.0384], ["F", "9b", 0.0869, 0.1921, 0.4554], ["F", "9b", 0.1299, 0.0153, 0.6994], ["F", "9b", 0.1518, 0.019, 0.0465], ["F", "9b", 0.1633, 0.7665, 0.3927], ["F", "9b", 0.1779, 0.7752, 0.8817], ["F", "9b", 0.1909, 0.1138, 0.4637]], "relaxed_in": "r²SCAN", "starting_structure": "a calculated one from the Materials Project"}, "values": {"band_gap_eV": 1.53, "gap_type": "between opposite spins", "valence_top_at": "zone-boundary point k = (0, 1, 0.5)", "conduction_bottom_at": "Γ", "least_direct_gap_eV": 2.42, "least_direct_gap_at": "near k = (0, 1, 0.07)"}, "ground_state": {"method": "r²SCAN", "program": "dft", "energy_above_hull_meV_per_atom": 20, "band_gap_eV": 1.04, "magnetic_order": "ferromagnetic", "kind_of_order_is_decided_in_this_method": false}, "notes_on_the_results": {"notes": ["The valence top is in the majority spin, and the conduction bottom in the other.", "The remaining notes are on the crystal's structure and ground state.", "The magnetic order is undecided, since no order with opposed spins was tried."]}, "run_times": {"this_property": ["HSE06 single point with band energies (62 atoms, 2×2×2 k-mesh, bands at 1 k-point, spin-polarised): 63 s on 32 vCPUs (AMD EPYC)."]}}